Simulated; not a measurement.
{"formula": "TiP2Se6", "space_group": "R3", "property": "spontaneous polarisation and its reversal", "method": {"name": "r²SCAN+rVV10, by the Berry phase along a path from a relaxed non-polar structure, at 0 K", "program": "The DFT code, with our own scripts for that structure, the path, the branch and the barrier", "known_error": "The error of these figures isn't known, since our tests against measurement counted no such run."}, "notes": ["References were sought only in the crystal's primitive cell. An antipolar order that needs a larger cell wasn't tried, and could lie far lower, even below the crystal.", "The search can miss a real ferroelectric, as in our tests it did NaNO₂, which reverses by turning its groups.", "The remaining notes are on the crystal's structure and ground state.", "The gap in r²SCAN+rVV10 is typically 20 to 30% too narrow, by our tests."], "caution": "Some of these results are doubtful; see the notes after them.", "structure": {"cell": {"a": 6.348, "c": 19.896}, "sites": [["Ti", "3a", 0, 0, 0], ["P", "3a", 0, 0, 0.2775], ["P", "3a", 0, 0, 0.3873], ["Se", "9b", 0.0178, 0.3722, 0.7506], ["Se", "9b", 0.0202, 0.6453, 0.5817]], "relaxed_in": "r²SCAN+rVV10", "starting_structure": "a calculated one from the Alexandria database"}, "values": {"spontaneous_polarisation_μC_per_cm2": null, "switching_barrier_upper_bound_meV_per_atom": null, "polar_well_depth_upper_bound_meV_per_atom": null, "ideal_switching_field_upper_bound_MV_per_cm": null}, "ground_state": {"method": "r²SCAN+rVV10", "program": "dft", "energy_above_hull_meV_per_atom": 0, "magnetic_order": "none"}, "notes_on_the_results": {"notes": ["This run failed a check, so its figures are only in these notes, as calculated, and aren't given as values. The route that was found is so long and so high that it says little of the crystal's own polarisation.", "The polarisation came out under 0.3 μC/cm². The polarisation is the change from the reference, a non-polar structure halfway to the reversed crystal, on the one branch that the Berry phase follows over 10 points of a path from there to the crystal, which are interpolated and not relaxed. It is the charge that this route carries, and one that moves other atoms, or turns whole molecules, can give another size or the opposite sign.", "Relaxed with its symmetry held, the reference has space group P-1, and came out 90.4 meV per atom above the crystal.", "With its own axes and origin, it has a = 6.225 Å, b = 6.565 Å, c = 7.144 Å, alpha = 107.7°, beta = 104.43° and gamma = 111.33°, with Ti at 1a (0, 0, 0), P at 2i (0.3669, 0.9145, 0.8291), Se at 2i (0.036, 0.6172, 0.8083), Se at 2i (0.2527, 0.1888, 0.8063) and Se at 2i (0.4115, 0.1725, 0.3443).", "Barrier to reversal: at most 387 meV per atom, at 46% of the way from the crystal to the reference. The points between the two are interpolated and not relaxed, so the hump may be far smaller or absent on a better path, and another route could be easier. Without the hump, the barrier would be the reference's own height.", "No switching field is given, since the polarisation is under 1 μC/cm².", "The path has a gap at every point that was calculated, and the reference's is 0.22 eV.", "The search found only far references, which take a large shear, or a shift of over 1.2 Å for some atom or 0.56 Å as a root mean square. A real crystal may well not switch by so long a route.", "A path with a barrier of over 300 meV per atom doesn't show that a field could reverse the crystal."]}, "run_times": {"this_property": ["r²SCAN+rVV10 relaxation, 3 runs (9 atoms): from 15 s (180 k-points, 2 steps) to 26 s (80 k-points, 6 steps) on 16 vCPUs (Intel Xeon), summing to 59 s.", "r²SCAN+rVV10 single point with band energies, 2 runs (9 atoms, 100 k-points): 6 s (bands at 44 k-points) and 9 s (bands at 303 k-points) on 16 vCPUs (AMD EPYC).", "r²SCAN+rVV10 single point with Berry-phase polarisation, 9 runs (9 atoms, 6×6×6 k-mesh): 10 to 28 s each on 16 vCPUs, summing to 2.4 min.", "r²SCAN+rVV10 single point with Berry-phase polarisation (9 atoms, 6×6×6 k-mesh): 12 s on 4 vCPUs (AMD EPYC).", "Together these used 59 vCPU-minutes."]}}